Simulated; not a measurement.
{"subject": "γ-InSe with N on 3.12% of the Se sites (5.3×10²⁰ cm⁻³)", "series": ["Dopants on 3.12% of the Se sites of γ-InSe (5.3×10²⁰ cm⁻³)", "N on Se in γ-InSe"], "host": {"name": "γ-InSe", "space_group": "R3m", "conventional_vectors_ang": {"a": [4.019, 0.0, 0.0], "b": [-2.01, 3.481, 0.0], "c": [0.0, 0.0, 25.252]}, "about": "Its lattice was relaxed beforehand in our DFT code, with r²SCAN+rVV10. It's the bulk layered crystal, and not a monolayer. Where the cell has several layers, only one holds a dopant.", "conduction_edge_at": "Z", "valence_edge_at": "Z"}, "cell": {"about": "One neutral dopant in a periodic cell with the undoped lattice, so the dopants form an ordered array, all of them substitutional, with no pairs, clusters or compensating defects. It doesn't show whether so much can be dissolved, or how much of it would be active in a real sample. In particular, one neutral dopant can't form a negative DX centre by taking another's electron.", "formula": "In32Se31N", "nearest_dopants_apart_ang": 12.5, "vectors_ang": [[-8.038, 4.641, 8.417], [-8.038, -4.641, -8.417], [0.0, -9.282, 8.417]]}, "structure": {"method": "r²SCAN+rVV10 in VASP 6.6.1 (our patched build), on a k-mesh of 3×3×3, through Γ, with our own optimiser. PBEsol first relaxed 12 starts with no symmetry in a cell of 64 atoms: the dopant on each of the 2 distinct sites, and on the best one or two, with its neighbours moved out or in, with a bond broken in either of two ways, and shaken. r²SCAN+rVV10 then relaxed the lowest few there, each with the symmetry that it nearly had, and the best once more with no symmetry and a bond stretched. A form with less symmetry is taken only if it's lower by about 0.03 eV. In r²SCAN+rVV10, a dopant whose valence differs from the replaced atom's began with a moment, and unless one is given lost it, or was lower without it. A hybrid's own relaxation, which wasn't run, might trap a carrier that this leaves free.", "site": "Se 3a, beside 3 In (in its layer's upper half, along z)", "point_group": "3m", "keeps_the_site's_symmetry": true, "dopant's_move_ang": 0.68, "bonds_ang": ["In 2.139", "In 2.139", "In 2.139"], "moment_bohr_magnetons": 0.95, "the_replaced_atom's_bonds_ang": ["In 2.645", "In 2.645", "In 2.645"], "atoms_near_the_dopant_ang": ["N 0.000 0.000 0.000", "In 1.792 1.035 -0.544", "In 0.000 -2.069 -0.544", "In -1.792 1.035 -0.544", "Se -1.974 -3.410 0.652", "Se 1.966 3.415 0.652", "Se -1.966 3.415 0.652", "Se -3.940 -0.005 0.652", "Se 1.974 -3.410 0.652", "Se 3.940 -0.004 0.652", "In 1.995 1.152 -3.359", "In 0.000 -2.303 -3.359", "In -1.995 1.152 -3.359"], "other_forms": [{"energy_over_it_eV": 0.01, "site": "Se 3a, beside 3 In (in its layer's lower half, along z)", "point_group": "3m", "keeps_the_site's_symmetry": true, "dopant's_move_ang": 0.68, "bonds_ang": ["In 2.139", "In 2.139", "In 2.139"], "moment_bohr_magnetons": 0.94}], "notes": ["Another site or form lies close, and the other methods might prefer it."]}, "lattice_strain": {"method": "r²SCAN+rVV10 in VASP 6.6.1 (our patched build): the doped cell's stress, less the undoped cell's and corrected for the plane waves' cutoff and the forces left on its atoms, over the host's stiffness. This is the strain that would free the cell, to first order, averaged over the dopant's orientations. It includes the free carriers' own effect. The bands below are at the undoped lattice, and the gap's further change is the undoped host's under this strain, in r²SCAN+rVV10.", "known_error": "Against measured lattices, for 17 dopants in Si, Ge, diamond, GaAs, GaSb and two oxides, the median error in the strain over the dopants' density was 0.25 Å³, or 9%, with every sign right, which passed our check. In those oxides, Nb's in SrTiO₃ was 1% too large, and Sn's in In₂O₃ 37% too small. It has no layered host.", "mean_linear_strain_percent": -0.37, "by_axis_percent": {"across c": -0.346, "along c": -0.416}, "linear_strain_over_the_dopants'_density_ang3": -6.96, "gap's_further_change_eV": 0.03}, "bands": {"method": "Each method is a self-consistent run in VASP 6.6.1 (our patched build) on the structure above, with a Gaussian smearing of 0.08 eV and no spin–orbit coupling. Our own script unfolds its orbitals by projecting them on the host's Bloch states. A doped cell's band edge is where most of the weight of the host's edge state has gone, so the dopant's own states may lie in the gap beyond it. Where the dopant splits degenerate states, an edge or valley is the mean of those that fold onto one k-point of the cell. Changes are from the same cell with no dopant, and an edge's own shift is against the mean potential at the cores of the host's atoms beyond the dopant's neighbours. A share on an atom is that of the weight within all the atoms' spheres. Carriers count as free where over half of their orbital (or 35%, if that gives a whole number of them) lies on the host's few states nearest the edge, or nearly all on its nearest dozen, and the edge itself holds some. Two filled orbitals that share one such state evenly count as one. The plane waves reach 430 eV, with the PAW files In_d_GW, N_GW and Se_GW. Levels are from the doped cell's valence edge, and their ranges are over the k-points that were run. The dopant's own are the states with over a quarter of their weight on it, within the energies that were looked at. For these levels, an edge that isn't well defined is taken as the undoped cell's, aligned by the potential at the cores, or, in a cell with no free carriers or partly filled band, as its lowest empty level, if that is higher.", "known_error": "Which of a dopant's carriers are bound, and its own levels, weren't checked against measurements, and one dopant in a cell can't be a mixture of charge states. Mo on 6.25% of In₂O₃'s In sites has no free electrons here in HSE06, though measured Mo-doped films have 2 to 5×10²⁰ cm⁻³. In our tests on F in ZnO and Al in Si, a cutoff of 620 eV with finer grids moved the meta-GGAs' change of gap, Fermi level and mass by at most 1%. For Al in 54 atoms of Si, a finer k-mesh moved HSE06's by 3%, 1% and under 1%. The array's shape matters. For 147 dopants in two shapes of cell, scaled to one concentration, r²SCAN's change of gap differed by a median of 0.012 eV (28% of it), and for one in ten by over 0.04 eV, or more than its own size. ", "r²SCAN, a meta-GGA": {"k_mesh": "4×4×4, shifted off Γ", "spin": "It was started with a moment, and the array's moments are all parallel. An edge's level is the two spins' mean.", "outcome": "The dopant mixes so strongly with the host's valence band that its holes are neither clearly free nor clearly bound, so they are given no number, Fermi level or mass.", "moment_bohr_magnetons": {"cell": 0.95, "in_the_dopant's_sphere": 0.38, "in_its_neighbours'": -0.01}, "undoped_gap_eV": 0.814, "conduction_edge": {"shift_eV": -0.063, "weight_kept_percent": 97, "on_the_dopant_percent": 1.4, "minority_spin_over_majority_eV": 0.024}, "valence_edge": {"note": "It isn't well defined, since the dopant spreads its weight over levels that lie well apart.", "split_in_the_minority_spin_between": [{"shift_eV": -0.255, "weight_percent": 42}, {"shift_eV": 0.289, "weight_percent": 54}]}, "gap_between_the_cell's_filled_and_empty_bands_at_the_k_points_run_eV": 0.024, "impurity_bands_in_the_gap": [{"spin": "minority", "mean_eV": 0.13, "range_eV": [0.02, 0.29], "filled_percent": 2, "on_the_dopant_percent": 36, "on_its_neighbours_percent": 9, "can_hold_electrons": 1}], "dopant's_own_levels": [{"shell": "p", "lies": "in the gap", "spin": "minority", "mean_eV": 0.12, "range_eV": [0.02, 0.24], "filled_percent": 3, "on_the_dopant_percent": 37}], "energies_looked_at_eV": [-1.1, 4.0]}, "TASK, a meta-GGA made for band gaps": {"k_mesh": "4×4×4, shifted off Γ", "spin": "It was started with a moment, and the array's moments are all parallel. An edge's level is the two spins' mean.", "outcome": "The dopant mixes so strongly with the host's valence band that its holes are neither clearly free nor clearly bound, so they are given no number, Fermi level or mass.", "moment_bohr_magnetons": {"cell": 0.94, "in_the_dopant's_sphere": 0.41, "in_its_neighbours'": -0.01}, "undoped_gap_eV": 1.502, "conduction_edge": {"shift_eV": -0.061, "weight_kept_percent": 96, "on_the_dopant_percent": 1.7, "minority_spin_over_majority_eV": 0.02}, "valence_edge": {"note": "It isn't well defined, since the dopant spreads its weight over levels that lie well apart.", "split_in_the_minority_spin_between": [{"shift_eV": -0.278, "weight_percent": 39}, {"shift_eV": 0.276, "weight_percent": 56}]}, "gap_between_the_cell's_filled_and_empty_bands_at_the_k_points_run_eV": 0.005, "impurity_bands_in_the_gap": [{"spin": "minority", "mean_eV": 0.12, "range_eV": [0.01, 0.28], "filled_percent": 3, "on_the_dopant_percent": 37, "on_its_neighbours_percent": 10, "can_hold_electrons": 1}], "dopant's_own_levels": [{"shell": "p", "lies": "in the gap", "spin": "minority", "mean_eV": 0.11, "range_eV": [0.01, 0.24], "filled_percent": 3, "on_the_dopant_percent": 37}], "energies_looked_at_eV": [-1.2, 4.8]}, "LAK, a meta-GGA made for gaps and bonding": {"k_mesh": "4×4×4, shifted off Γ", "spin": "It was started with a moment, and the array's moments are all parallel. An edge's level is the two spins' mean.", "outcome": "The dopant mixes so strongly with the host's valence band that its holes are neither clearly free nor clearly bound, so they are given no number, Fermi level or mass.", "moment_bohr_magnetons": {"cell": 0.97, "in_the_dopant's_sphere": 0.4, "in_its_neighbours'": -0.04}, "undoped_gap_eV": 1.152, "conduction_edge": {"shift_eV": -0.082, "weight_kept_percent": 96, "on_the_dopant_percent": 1.5, "minority_spin_over_majority_eV": 0.027}, "valence_edge": {"note": "It isn't well defined, since the dopant spreads its weight over levels that lie well apart.", "split_in_the_minority_spin_between": [{"shift_eV": -0.244, "weight_percent": 43}, {"shift_eV": 0.309, "weight_percent": 52}]}, "gap_between_the_cell's_filled_and_empty_bands_at_the_k_points_run_eV": 0.056, "impurity_bands_in_the_gap": [{"spin": "minority", "mean_eV": 0.16, "range_eV": [0.06, 0.31], "filled_percent": 2, "on_the_dopant_percent": 38, "on_its_neighbours_percent": 10, "can_hold_electrons": 1}], "dopant's_own_levels": [{"shell": "p", "lies": "in the gap", "spin": "minority", "mean_eV": 0.15, "range_eV": [0.06, 0.27], "filled_percent": 2, "on_the_dopant_percent": 38}], "energies_looked_at_eV": [-1.1, 4.2]}, "no_result": {"HSE06": "It wasn't run in this cell."}}, "run_times": ["PBEsol relaxation of a doped cell in VASP, 12 runs (64 atoms): 230 to 823 s each on 16 vCPUs (AMD EPYC, Intel Xeon).", "r²SCAN+rVV10 relaxation of a doped cell in VASP, 4 runs (64 atoms): 4,956 to 12,687 s each on 32 vCPUs (AMD EPYC, Intel Xeon).", "r²SCAN+rVV10 stress of the doped cell in VASP (64 atoms): 6,618 s on 32 vCPUs (Intel Xeon).", "r²SCAN+rVV10 stress of the undoped cell in VASP (64 atoms): 2,984 s on 32 vCPUs (Intel Xeon).", "r²SCAN bands of the doped cell in VASP (64 atoms): 4,012 s on 32 vCPUs (AMD EPYC).", "r²SCAN bands of the undoped cell in VASP (64 atoms): 2,165 s on 32 vCPUs (AMD EPYC).", "TASK bands of the doped cell in VASP (64 atoms): 4,867 s on 32 vCPUs (Intel Xeon).", "TASK bands of the undoped cell in VASP (64 atoms): 2,172 s on 32 vCPUs (AMD EPYC).", "LAK bands of the doped cell in VASP (64 atoms): 2,519 s on 32 vCPUs (AMD EPYC).", "LAK bands of the undoped cell in VASP (64 atoms): 2,343 s on 32 vCPUs (AMD EPYC)."]}